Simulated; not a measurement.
{"formula": "Mg2Rh5ZnSi2", "space_group": "P4/mbm", "property": "Bader charges", "method": {"name": "r²SCAN, with Bader's analysis of the density", "program": "our DFT code", "known_error": "In our tests on over 100 crystals, our DFT code's and VASP's mean charges of an element differed by 0.01 e in the median, and by about 0.3 e at most, in perchlorates, where our DFT code's match a calculation with all the electrons."}, "notes": ["Sites are numbered by element in the order of the structure's list, and are given only where an element's atoms differ by 0.05 e or more.", "A Bader charge is not an oxidation state: in a salt it's usually smaller, and in an alloy it also counts how the atoms share the space.", "Our own script averages the atoms' charges, and gives any maximum of the density on a bond between two like atoms of a non-metal or metalloid to those atoms.", "Electrons between the atoms, as in an electride, count as an atom's unless the density has a maximum there."], "structure": {"cell": {"a": 9.597, "c": 3.142}, "sites": [["Mg", "4g", 0.1708, 0.6708, 0], ["Rh", "2c", 0, 0.5, 0.5], ["Rh", "8j", 0.072, 0.2031, 0.5], ["Zn", "2a", 0, 0, 0], ["Si", "4g", 0.3683, 0.8683, 0]], "relaxed_in": "r²SCAN", "starting_structure": "a calculated one from the Alexandria database"}, "values": {"mean_charges_e": {"Mg": 1.64, "Rh": -1.14, "Zn": 0.33, "Si": 1.04}, "charges_of_unlike_sites_e": {"Rh1": -1.31, "Rh2": -1.09}, "mean_basin_volumes_Å3": {"Mg": 5.7, "Rh": 20.4, "Zn": 11.8, "Si": 9.6}}, "ground_state": {"method": "r²SCAN", "program": "our DFT code", "energy_above_hull_meV_per_atom": 24, "magnetic_order": "none"}, "run_times": {"this_property": ["Our DFT code, r²SCAN single point with Bader charges (20 atoms, 324 k-points): 20 s on 16 vCPUs (AMD EPYC)."]}}